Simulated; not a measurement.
{"formula": "CsGdS2", "space_group": "P6_3/mmc", "property": "phonon spectrum", "method": {"name": "harmonic phonons by finite displacements in r²SCAN+rVV10", "program": "The DFT code for the forces and phonopy 4.13 for the interpolation, with our own scripts for the force constants and sums", "known_error": "In our tests of r²SCAN on magnetic insulators, mostly with a U, the highest optical frequency at Γ, without any longitudinal shift, was typically 1% from the measured one and at worst 35% (17 crystals), and the entropy, which lacks the spins' part, up to 22% too low (4)."}, "notes": ["The force constants are from frozen waves at 6 distinct wavevectors, on a superlattice that is at least 8 Å across.", "Its magnetic state has less symmetry than its space group, as has any distortion that comes with it, which can split modes, and where it makes two kinds of one named point, the softer is listed.", "The LO–TO splitting is from Born charges and ε∞ found by perturbation theory with PBEsol, on the crystal as relaxed in PBEsol, so the longitudinal modes and the highest frequency are less sure than the rest.", "On a superlattice under 10 Å across the displacements may be off by 5% or more, since it has few of the long waves on which they rest.", "The sums over the modes are given whether or not the crystal survives to each temperature, and leave out anharmonicity, thermal expansion and the spins' part.", "An instability between the calculated wavevectors could be missed, as could a weak one to a uniform strain.", "The Debye temperature is that of a Debye spectrum with the same mean frequency, and can lie far from the usual one, which rests on the sound waves.", "The dispersion's lines are in the reciprocal axes of the conventional cell, and run from Γ up to the wave that doubles the primitive cell. A point with * is interpolated, which is least sure for the lowest branches, and can make a real mode imaginary. At ζ = 0 the longitudinal modes have their shift for that direction. On a superlattice under 10 Å across, a low mode with * can be off by half or more, as one was in our test of HfVGe. The moments make some equivalent directions unlike. Each line is only one of those, and its indices don't say which.", "The remaining notes are on the crystal's structure and ground state.", "The gap in r²SCAN+rVV10 is typically 20 to 30% too narrow, by our tests.", "r²SCAN+rVV10 can choose the wrong magnetic order, or give one to a crystal that really has none."], "values": {"has_imaginary_modes": false, "highest_frequency_cm-1": 286, "optical_frequencies_at_gamma_cm-1": [38, 38, 50, 50, 62, 62, 74, 91, 107, 171, 171, 173, 173, 207, 207, 208, 208, 231, 270, 275, 284], "frequencies_at_zone_boundary_cm-1": {"A": [23, 23, 23, 23, 43, 43, 58, 58, 58, 58, 112, 112, 172, 172, 172, 172, 207, 207, 207, 207, 273, 273, 285, 285], "M": [54, 56, 67, 68, 71, 76, 82, 82, 83, 89, 140, 141, 192, 192, 201, 202, 207, 211, 212, 216, 229, 230, 267, 270], "L": [55, 55, 68, 68, 72, 72, 82, 82, 86, 86, 140, 140, 192, 192, 201, 201, 210, 210, 213, 213, 230, 230, 269, 269]}, "dispersion_cm-1": {"(ζ, 0, 0)": {"ζ = 0": [0, 0, 0, 38, 38, 50, 50, 62, 62, 74, 91, 107, 171, 171, 173, 207, 207, 208, 208, 231, 270, 271, 275, 284], "ζ = 1/8*": [25, 30, 45, 49, 50, 51, 59, 65, 73, 78, 88, 105, 174, 176, 200, 205, 206, 211, 212, 229, 259, 269, 270, 275], "ζ = 1/4*": [48, 49, 50, 52, 65, 69, 70, 72, 89, 98, 106, 112, 184, 185, 200, 200, 207, 213, 218, 235, 241, 247, 264, 274], "ζ = 3/8*": [53, 55, 60, 64, 69, 73, 79, 80, 88, 92, 132, 134, 194, 194, 196, 196, 206, 211, 215, 223, 233, 233, 266, 271], "ζ = 1/2": [54, 56, 67, 68, 71, 76, 82, 82, 83, 89, 140, 141, 192, 192, 201, 202, 207, 211, 212, 216, 229, 230, 267, 270]}, "(ζ, ζ, 0)": {"ζ = 0": [0, 0, 0, 38, 38, 50, 50, 62, 62, 74, 91, 107, 171, 171, 173, 207, 207, 208, 208, 231, 270, 271, 275, 284], "ζ = 1/6*": [48, 54, 55, 56, 67, 69, 79, 81, 91, 96, 112, 117, 188, 189, 195, 198, 208, 212, 228, 231, 238, 246, 260, 267], "ζ = 1/4*": [57, 61, 66, 68, 69, 71, 82, 85, 102, 104, 129, 129, 197, 197, 198, 200, 205, 209, 225, 226, 235, 238, 251, 252], "ζ = 1/3*": [64, 64, 69, 69, 69, 71, 79, 79, 120, 120, 122, 122, 200, 200, 202, 202, 205, 209, 234, 234, 234, 235, 235, 235], "ζ = 1/2": [54, 56, 67, 68, 71, 76, 82, 82, 83, 89, 140, 141, 192, 192, 201, 202, 207, 211, 212, 216, 229, 230, 267, 270]}, "(0, 0, ζ)": {"ζ = 0": [0, 0, 0, 38, 38, 50, 50, 62, 62, 74, 91, 122, 171, 171, 173, 173, 207, 207, 208, 208, 270, 275, 280, 284], "ζ = 1/8*": [6, 6, 11, 36, 36, 51, 51, 62, 62, 70, 94, 122, 171, 171, 173, 173, 207, 207, 208, 208, 271, 275, 281, 285], "ζ = 1/4*": [12, 12, 22, 33, 33, 53, 53, 61, 61, 62, 100, 120, 171, 171, 172, 173, 207, 207, 208, 208, 271, 274, 283, 285], "ζ = 3/8*": [17, 17, 28, 28, 33, 53, 56, 56, 60, 60, 106, 116, 172, 172, 172, 172, 207, 207, 208, 208, 272, 273, 284, 286], "ζ = 1/2": [23, 23, 23, 23, 43, 43, 58, 58, 58, 58, 112, 112, 172, 172, 172, 172, 207, 207, 207, 207, 273, 273, 285, 285]}}, "density_of_states": {"bin_width_cm-1": 20, "percent_of_modes": [0, 1, 11, 17, 11, 4, 5, 0, 1, 12, 15, 11, 4, 7, 0]}, "mean_frequency_cm-1": 150, "mean_frequency_by_element_cm-1": {"Cs": 67, "Gd": 108, "S": 212}, "debye_temperature_of_the_mean_frequency_K": 287, "widest_gap_cm-1": 30, "branch_groups": [{"branches": 12, "range_cm-1": [0, 141], "kinetic_energy_percent": {"Cs": 50, "Gd": 44}}, {"branches": 12, "range_cm-1": [171, 286], "kinetic_energy_percent": {"S": 93}}], "zero_point_energy_meV_per_atom": 27.8, "vibrational_free_energy_meV_per_atom": {"50 K": 27, "100 K": 22, "200 K": -1, "298 K": -35, "600 K": -182, "1000 K": -437}, "vibrational_entropy_J_per_K_mol_atoms": {"50 K": 5.6, "100 K": 14.7, "200 K": 28.5, "298 K": 37.7, "600 K": 54.6, "1000 K": 67.2}, "isochoric_heat_capacity_J_per_K_mol_atoms": {"50 K": 9.3, "100 K": 16.9, "200 K": 22.3, "298 K": 23.7, "600 K": 24.6, "1000 K": 24.8}, "isochoric_specific_heat_at_298_K_J_per_g_K": 0.267, "mean_on_site_force_constant_N_per_m": {"Cs": 39, "Gd": 130, "S": 88}, "rms_displacement_along_one_axis_at_298_K_Å": {"Cs": 0.122, "Gd": 0.085, "S": 0.093}, "rms_displacement_along_one_axis_at_0_K_Å": {"Cs": 0.045, "Gd": 0.035, "S": 0.052}, "rms_displacement_by_axis_at_298_K_Å": {"Cs": {"c": 0.112, "perpendicular to c": 0.126}, "Gd": {"c": 0.095, "perpendicular to c": 0.08}, "S": {"c": 0.095, "perpendicular to c": 0.091}}}, "structure": {"cell": {"a": 4.104, "c": 16.028}, "sites": [["Cs", "2c", "1/3", "2/3", 0.25], ["Gd", "2a", 0, 0, 0], ["S", "4f", "1/3", "2/3", 0.5924]], "relaxed_in": "r²SCAN+rVV10", "starting_structure": "a measured one from the Crystallography Open Database"}, "ground_state": {"method": "r²SCAN+rVV10", "program": "dft", "energy_above_hull_meV_per_atom": 0, "magnetic_order": "antiferromagnetic"}, "notes_on_the_results": {"notes": ["The optical frequencies at Γ are without the shift of the longitudinal modes, which takes none above the highest.", "The zone's boundary is listed only where a wave doubles the cell. The softest mode there has 50% of its kinetic energy on Gd, 32% on Cs and 18% on S, and moves the atoms mostly perpendicular to c.", "The forces are those of its calculated antiferromagnetic order at 0 K."]}, "run_times": {"this_property": ["r²SCAN+rVV10 single point, 38 runs (spin-polarised): from 9 s (16 atoms, 48 k-points) to 54 s (32 atoms, 24 k-points) on 16 vCPUs, summing to 19 min.", "PBEsol single point, 2 runs (16 atoms, spin-polarised): 17 s (24 k-points) and 33 s (100 k-points) on 4 vCPUs (Intel Xeon).", "PBEsol relaxation (16 atoms, 24 k-points, spin-polarised, 5 steps): 10 s on 16 vCPUs (Intel Xeon).", "PBEsol single point with band energies, 2 runs (16 atoms, 100 k-points, spin-polarised): 12 s (bands at 45 k-points) and 15 s (bands at 8 k-points) on 16 vCPUs.", "PBEsol DFPT permittivity and Born charges with their ground state (16 atoms, 36 k-points, further k-points of its own for the field's response, spin-polarised): 66 s on 16 vCPUs (AMD EPYC).", "phonopy, phonon spectrum and thermal properties from given force constants (8 atoms): 2 s on 4 vCPUs (AMD EPYC).", "phonopy, phonon density of states from given force constants (8 atoms): 2 s on 4 vCPUs (AMD EPYC).", "phonopy, phonon dispersion from given force constants (8 atoms): 2 s on 4 vCPUs (AMD EPYC).", "Together these used 5.7 vCPU-hours."]}}